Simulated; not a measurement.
{"formula": "Y8C3O", "space_group": "R-3m", "property": "surface energy and work function", "of": {"face": "(0 1 -1 5)", "terminations": ["2 Y, with CO at 0.65 Å beneath it as cut", "2 Y, with 2 C at 0.67 Å beneath it as cut"]}, "method": {"name": "r²SCAN+rVV10 on a slab", "program": "dft", "known_error": "In our r²SCAN tests, work functions were 0.2 eV too low on average and up to 0.7 (37 faces of 16 crystals), and five elements' mean surface energies within 21% of measurement; compounds' are untested."}, "notes": ["The surface stress is rough: in our test on one face of a metal, it went from 0.8 to 1.9 N/m with the mesh and the thickness.", "Layers, chains or molecules can stay where the learned potential left them, with forces under the limit, so the outer atoms' moves are unsure.", "The cut breaks 14.1 Y–Y (3.41 to 3.60 Å), 3.5 Y–C (2.46 to 2.48 Å) and 1.2 Y–O (2.48 Å) bonds per nm², for the two new faces together.", "The slab's two sides differ, so its energy and stress are their means, and any pair of numbers is in the order of the terminations.", "The slab is bare and stoichiometric. A learned potential (PET-OMat) chose its cut and starting positions, from which r²SCAN+rVV10 relaxed it, with its middle held. A reconstruction may have been missed, and no other thickness was tried."], "structure": {"cell": {"a": 7.144, "c": 17.939}, "sites": [["Y", "6c", 0, 0, 0.2438], ["Y", "18h", 0.1653, 0.8347, 0.0913], ["C", "9d", 0.5, 0, 0.5], ["O", "3b", 0, 0, 0.5]], "relaxed_in": "r²SCAN+rVV10", "starting_structure": "a calculated one from the Alexandria database", "slab": {"atoms": 48, "thickness_A": 12.4, "surface_cell": {"a": 7.14, "b": 12.44, "gamma": 73.3}}}, "values": {"mean_surface_energy_J_per_m2": 1.26, "work_function_eV": [3.18, 3.11], "mean_tensile_surface_stress_averaged_over_directions_N_per_m": 1.2, "outer_atoms_move_out_from_slab_middle_A": [{"Y": -0.12}, {"Y": -0.14}]}, "ground_state": {"method": "r²SCAN+rVV10", "program": "dft", "energy_above_hull_meV_per_atom": 29, "magnetic_order": "none"}, "run_times": {"this_property": ["The learned potential PET-OMat, first guess at the structure, which DFT may not use (12 atoms): 8 s on 4 vCPUs (AMD EPYC).", "The learned potential PET-OMat, screening and relaxations of candidate slabs, 3 runs (at most 112 atoms): from 69 s (1 face) to 2.9 min (12 faces) on 16 vCPUs (AMD EPYC), summing to 5.3 min.", "r²SCAN+rVV10 relaxation in a fixed cell, 4 runs (cell with vacuum): from 31 s (24 atoms, 36 k-points, 6 steps) to 6.9 min (60 atoms, 18 k-points, 11 steps) on 16 vCPUs (Intel Xeon), summing to 16 min.", "r²SCAN+rVV10 single point, 7 runs: from 9 s (24 atoms, 64 k-points, cell with vacuum) to 5.1 min (60 atoms, 32 k-points, cell with vacuum) on 16 vCPUs, summing to 14 min.", "Together these used 9.4 vCPU-hours.", "These runs were for 4 cuts of its faces together."]}}